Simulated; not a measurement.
{"molecule": "Mo(NtBu)(NMe2)2", "what": "The cross section and rate for the ionisation of (tert-butylimido)bis(dimethylamido)molybdenum by electrons, with its polarisability, in the gas", "formula": "C8H21MoN3", "ligands": {"NtBu": "tert-butylimido", "NMe2": "dimethylamido"}, "about": "Each species is calculated as one molecule in vacuum, in its lowest form found. Molecules are chosen to fill series, and some have never been made.", "series": ["The ions of M(NtBu)(NMe2)2, in the gas", "The ions of Mo(NtBu)X2, in the gas", "The ions of Mo(NtBu)ₙ(NMe2)2, in the gas", "The ions of Mo(NtBu)(NMe2)ₙ, in the gas"], "method": {"structure": "The lowest form found of the neutral, a singlet, from starts that the learned potential OrbMol-v2 proposed. It was relaxed in ωB97X-D3(BJ), in PySCF.", "cross_section": "The binary-encounter-Bethe (BEB) model of Kim and Rudd (Phys. Rev. A 50, 3954), a formula with no fitted constant, on the binding and kinetic energies of Hartree–Fock orbitals from PySCF 2.15.1. Those are in def2-TZVP. The level with the largest share (98%) of the orbital that ωB97X-D3(BJ)'s ion lacks is moved to ωB97M-V's vertical ionisation energy, as is any that lies above that, and the others keep Hartree–Fock's energies, which are often too deep. The rates depend strongly on those levels, so they're rougher than the peak. It's the total over all the ions that a collision gives, but leaves out excitation followed by autoionisation. Orbitals of like energies are listed together. Atoms beyond Ne have that basis uncontracted, and SBKJC core potentials, after Huo and Kim (Chem. Phys. Lett. 319, 576). Ionisation from those cores is left out.", "on_G₀W₀'s_levels": "The same sum, on ωB97X-D3(BJ)'s orbitals in that basis, with their binding energies from PySCF's G₀W₀ (density-fitted, by analytic continuation), and with no level moved. Each estimates a band of the photoelectron spectrum, without spin–orbit coupling, though beyond about 20 eV a real band often breaks up into satellites. Levels that DFT puts deeper than 40 eV only keep DFT's energies, and are marked so. A level's make-up is Löwdin's, in the free atoms' orbitals.", "dipole_and_polarisability": "ωB97M-V without its VV10 term, in PySCF, with all electrons in x2c-TZVPPall and diffuse functions. The polarisability is the electronic part alone, from the dipole in small static fields."}, "checks_against_measurements": ["On 1 measured peak cross section of a transition metal's compound, BEB on Hartree–Fock's levels is off by 0.30 Å² (2.0%), but that is too few to judge. BEB on G₀W₀'s levels is off by 9.7%.", "The rates, and the cross sections away from the peak, aren't checked.", "On 23 measured first photoelectron bands of transition metals' compounds (mostly closed shells), G₀W₀ is off by a mean of 0.25 eV (2.6%) and at most 0.7 eV, which passes the limit of 5% that was set beforehand. Their deeper levels aren't checked.", "On 16 measured polarisabilities (of hydrides, halides, three metallocenes and OsO4), ωB97M-V is off by a mean of 0.31 Å³ (3.6%), which passes the limit of 6% that was set beforehand, as do its trends. It had no case like this one, so this counts as unchecked."], "doubts": ["Some of these results are doubtful; see the notes after them."], "vertical_ionisation_energy_eV": {"ωB97M-V": 5.71, "PBE0-D3(BJ)": 5.39, "r²SCAN-D4": 5.26, "B2GP-PLYP-D3(BJ)": 5.5}, "Hartree–Fock_orbitals_[binding_eV,kinetic_eV,electrons]": [[7.7, 42.3, 2, "moved to the ionisation energy"], [9.1, 40.1, 2], [9.8, 44.7, 2], [10.1, 39.3, 2], [10.4, 42.1, 2], [12.6, 40.9, 2], [13.0, 34.6, 4], [13.4, 40.0, 2], [13.7, 40.3, 2], [13.8, 28.5, 2], [13.8, 33.5, 2], [14.3, 34.3, 2], [14.7, 27.3, 8], [16.3, 26.9, 2], [16.3, 30.4, 4], [16.3, 33.7, 2], [16.9, 26.1, 4], [16.9, 32.3, 4], [17.7, 29.7, 2], [19.7, 42.3, 2], [22.6, 40.4, 4], [25.2, 34.8, 4], [25.9, 37.0, 4], [26.3, 48.1, 2], [31.1, 42.6, 2], [32.1, 47.4, 4], [50.8, 50.3, 4], [51.9, 49.2, 2], [82.5, 33.0, 2], [305.8, 436.0, 16], [422.8, 601.9, 6]], "BEB_cross_section_Å²": {"8 eV": 0.933, "10 eV": 1.77, "12 eV": 3.23, "15 eV": 6.01, "20 eV": 12.9, "30 eV": 23.3, "50 eV": 32.0, "70 eV": 33.9, "100 eV": 33.0, "200 eV": 26.2, "500 eV": 15.4, "1000 eV": 9.35}, "its_peak": {"eV": 74, "Å²": 33.9}, "BEB_rate_coefficient_for_Maxwellian_electrons_m³_per_s": {"kT = 2 eV": {"value": 2.5e-15, "with_the_methods'_highest_and_lowest_ionisation_energies": [2.5e-15, 3.3e-15]}, "kT = 3 eV": {"value": 1.2e-14, "with_the_methods'_highest_and_lowest_ionisation_energies": [1.2e-14, 1.4e-14]}, "kT = 5 eV": {"value": 5.5e-14, "with_the_methods'_highest_and_lowest_ionisation_energies": [5.5e-14, 5.9e-14]}, "kT = 10 eV": {"value": 2.5e-13, "with_the_methods'_highest_and_lowest_ionisation_energies": [2.5e-13, 2.6e-13]}}, "on_G₀W₀'s_levels": {"G₀W₀_levels_[binding_eV,kinetic_eV,electrons,make-up]": [[5.7, 38.9, 2, "68% Mo 4d, 25% Mo 5s"], [8.1, 41.5, 2, "76% N 2p"], [8.9, 47.0, 2, "66% N 2p"], [9.1, 41.0, 2, "53% N 2p, 25% Mo 4d"], [9.5, 44.3, 2, "45% N 2p, 32% Mo 4d"], [11.4, 42.9, 2, "39% C 2p, 27% N 2p"], [12.1, 35.2, 4, "54% C 2p, 26% H 1s"], [12.1, 41.2, 2, "35% C 2p, 30% N 2p"], [12.4, 42.0, 2, "36% C 2p, 26% N 2p"], [12.9, 34.0, 2, "55% C 2p, 34% H 1s"], [13.0, 29.2, 2, "57% C 2p, 41% H 1s"], [13.3, 34.4, 2, "49% C 2p, 32% H 1s"], [13.8, 28.0, 8, "58% C 2p, 36% H 1s"], [15.0, 35.2, 2, "48% C 2p, 23% N 2p"], [15.1, 29.9, 6, "59% C 2p, 22% H 1s"], [15.4, 33.4, 4, "46% C 2p, 20% N 2p"], [15.5, 26.5, 4, "52% C 2p, 26% H 1s"], [16.1, 29.8, 2, "45% C 2p, 23% H 1s"], [17.4, 42.9, 2, "29% C 2p, 21% H 1s"], [20.0, 41.5, 4, "31% H 1s, 22% C 2s"], [22.2, 35.6, 4, "47% C 2s, 32% H 1s"], [22.7, 43.3, 4, "36% C 2s, 23% H 1s"], [22.8, 38.4, 2, "48% C 2s, 31% H 1s"], [26.4, 42.9, 2, "48% C 2s, 22% N 2s"], [27.2, 48.1, 4, "43% N 2s, 26% C 2s"], [44.3, 50.7, 2, "99% Mo 4p", "DFT's"], [45.6, 49.5, 4, "94% Mo 4p", "DFT's"], [72.2, 33.1, 2, "95% Mo 4s", "DFT's"], [279.9, 435.5, 16, "99% C 1s", "DFT's"], [391.8, 601.4, 6, "100% N 1s", "DFT's"]], "BEB_cross_section_Å²": {"8 eV": 0.98, "10 eV": 2.4, "12 eV": 4.2, "15 eV": 8.17, "20 eV": 16.6, "30 eV": 28.3, "50 eV": 37.3, "70 eV": 39.0, "100 eV": 37.6, "200 eV": 29.5, "500 eV": 17.2, "1000 eV": 10.4}, "its_peak": {"eV": 70, "Å²": 39.0}, "BEB_rate_coefficient_for_Maxwellian_electrons_m³_per_s": {"kT = 2 eV": 3.1e-15, "kT = 3 eV": 1.5e-14, "kT = 5 eV": 7e-14, "kT = 10 eV": 3e-13}, "agreement": "Its first level, at 5.72 eV, is within 1% of ωB97M-V's vertical ionisation energy. Its peak is 15% above that on Hartree–Fock's levels, and its rate at kT = 3 eV is 28% above theirs."}, "in_ωB97M-V": {"dipole_moment_D": 1.0, "mean_polarisability_Å³": 27.8}, "atoms_in_ωB97X-D3(BJ)_Å": "Mo 0.000 0.000 0.000; C 2.509 2.817 0.934; C 1.172 2.441 1.585; C 1.380 2.047 3.053; C 0.169 3.596 1.474; N 0.630 1.304 0.872; H 2.963 3.677 1.452; H 3.207 1.967 0.977; H 2.360 3.083 -0.124; H 0.423 1.748 3.507; H 1.791 2.892 3.628; H 2.082 1.201 3.126; H 0.009 3.866 0.419; H -0.801 3.300 1.902; H 0.540 4.483 2.012; C -0.759 -2.790 0.504; N -0.229 -1.576 1.100; C 0.068 -1.745 2.511; H -0.979 -2.645 -0.566; H -1.701 -3.101 0.994; H -0.036 -3.624 0.581; H 0.817 -2.544 2.663; H 0.464 -0.812 2.930; H -0.844 -2.022 3.074; C -0.066 1.720 -2.526; N -0.310 0.454 -1.858; C -0.854 -0.543 -2.764; H -1.002 2.128 -2.950; H 0.657 1.595 -3.355; H 0.342 2.451 -1.817; H -1.035 -1.498 -2.246; H -1.820 -0.213 -3.191; H -0.159 -0.748 -3.600", "notes_on_the_results": {"doubts": ["The methods disagree on the spin of Mo(NtBu)(NMe2)2: the triplet is lower in PBE0-D3(BJ), by up to 0.02 eV. The relaxed Mo(NtBu)(NMe2)2 is taken as the singlet in every method."]}, "run_times": ["ωB97X-D3(BJ) relaxations of a neutral species, with its vibrations, and its single points in four functionals and with spin–orbit coupling, and its ions at that structure, its Hartree–Fock orbitals and its dipole in small fields, in PySCF (33 atoms): 3,210 s on 16 vCPUs (AMD EPYC).", "ωB97X-D3(BJ) single points of a neutral and its cation, with the neutral's Hartree–Fock orbitals and G0W0 levels, in PySCF (33 atoms): 753 s on 16 vCPUs (Intel Xeon)."]}